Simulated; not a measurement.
{"step": "Mo(N(CH3)2)3(NH)* + H* → Mo(N(CH3)2)2(NH)* + HN(CH3)2*", "face": "β-Mo₂N(001)", "about": "Part of a network of reactions for the thermal atomic layer deposition of Mo2N on itself. The slab was cut from the crystal at rev-vdW-DF2's lattice (a = 4.244, c = 7.987 Å), and is 10.3 Å thick, with its lowest 67% of atoms held and Mo and N outermost. In rev-vdW-DF2 it had the lowest surface energy of 12 endings with the film's own formula, of 8 low-index faces that aren't polar, each in its smallest cell. In rev-vdW-DF2's tests of this slab with Cl, CO and an adatom, a finer k-mesh than the energies' moved an energy of adsorption by up to 0.03 eV (1.3%), a wider cell (where the site was the same) by 0.01 eV (0.4%), and more held layers by 0.01 eV (0.6%), where the percentages are of those energies' mean size. In rev-vdW-DF2 3.5% of the bulk crystal's phonon modes are imaginary, down to 125i cm⁻¹, so it may distort, though this slab didn't. By that functional's static energies this ending would take up more N wherever the film is stable, so a lone fragment here binds to a face that would probably be partly covered. Vibrations are taken on a rigid slab, so by the reduced mass the stretch of a bond to one of its N, other than H's, can be a quarter or more too low. The film is taken to be this form of the crystal, though it may grow in another, or be amorphous.", "method": "Plane-wave PAW DFT in our DFT code. rev-vdW-DF2 made the structures and vibrations, from starts that learned potentials proposed, and r²SCAN+rVV10, optB88-vdW and RPBE are single points on those structures. optB88-vdW is close kin to rev-vdW-DF2, so their agreement shows little, and RPBE has no dispersion, so it binds large fragments too weakly. A star marks what is adsorbed. Each fragment is alone in its cell on a clean face, where a film that grows is crowded and rough. Energies are electronic, with no zero-point energy unless they say so. The slab is Mo108N54, with its lowest 108 atoms held, in a cell of 1.62 nm² by 30 Å, with a dipole correction. Its k-mesh is 2×2 shifted for structures and 2×2 shifted for energies, which are extrapolated from a Gaussian smearing of 0.2 eV. Each energy had a search for lower electronic states. rev-vdW-DF2's also tested for a magnet, and the other methods have spin only where it found one. Wavenumbers are with the slab held still, so by the reduced mass the stretch of a bond to one of its atoms is too low, by up to about half where that atom is much the lighter. Reactants and products are each at their lowest found, and apart, from runs that aren't among those timed here. Atoms count as bonded within 1.22 times the sum of their covalent radii plus 0.1 Å, and hollows of different stacking aren't told apart.", "search": "The learned potential PET-MAD began 18 scans and 40 guesses with the bonds half made, and refined the lowest, which it also tried at 24 other places. Another learned potential climbed from 32 copies of the lowest tops. DFT tried 3 of the lowest paths, and a lower one may exist. Moves between sites and conformers are taken to be faster than the step. One calculator jumped between all these structures, which is the likely cause of any warning on its trajectory's energy.", "known_errors": ["Against 15 barriers of small molecules on Ru, Rh, Ir and NiAl, derived from measurements (three are those of functionals that match molecular beams, one of them RPBE), the mean absolute error was 0.41 eV (46% of the mean size) in rev-vdW-DF2, 0.50 (55%) in r²SCAN+rVV10, 0.35 (39%) in optB88-vdW and 0.16 (18%) in RPBE. On average rev-vdW-DF2 put the 7 from the gas 0.56 eV (77%) too low, the 5 splittings on the surface 0.29 eV (31%) too low and the 3 recombinations 0.28 eV (22%) too high. In rev-vdW-DF2, 29 differences between them of over 0.2 eV (0.87 on average) were 58% off, and 86% had the right sign. So rev-vdW-DF2 missed our pass mark (0.2 eV and 25%, with differences under 50% off and 85% right in sign). RPBE met it. Trends between faces are barely tested. No measured case had a halogen, a precursor or a large ligand, or was on Mo or a silicide.", "In all 26 whole reactions that were checked against tabulated enthalpies (of metal halides, carbonyls and RuO₄), all four methods put the way from the gaseous precursor to the film too far uphill, by a mean 1.6 to 1.9 eV a molecule (47% to 57% of the mean size). Their spread doesn't show this error, and how it's shared among the steps is unknown.", "A random 162 steps were searched again on PET-MAD alone, about three times as hard and from another seed. In rev-vdW-DF2 its top was over 0.1 eV lower (about 14% of a typical barrier) in 24, and that much higher in 11. Only 10 of the lower ones were converged saddles that lead to the products, and those were at most 0.5 eV lower.", "As a test of the program alone, VASP made r²SCAN+rVV10 single points on the same structures for 1099 steps of smaller fragments without spin. Its barriers differed from our DFT code's by a mean 0.004 eV (0.6% of their mean size), and by at most 0.03."], "outcome": "The top is a saddle that was converged on DFT's forces, with a negative curvature along its mode. DFT relaxations from its two sides gave the structures before and after it. Those could stop at 0.05 eV/Å, so either may be a shelf and no true minimum. It's the highest point of a path of several stages, not all of which DFT followed.", "top_above_the_reactants_eV": {"rev-vdW-DF2": 1.32, "r²SCAN+rVV10": 1.34, "optB88-vdW": 1.32, "RPBE": 1.35, "range": "0.03 eV, 2% of their mean size (0.02 eV without RPBE)"}, "reaction_energy_eV": {"rev-vdW-DF2": 0.16, "r²SCAN+rVV10": 0.05, "optB88-vdW": 0.14, "RPBE": 0.12, "range": "0.11 eV, 94% of their mean size (0.11 eV without RPBE)", "signs": "agree"}, "rates": {"about": "By transition-state theory, at kT/h over the highest in free energy of the top and the two sides, with no tunnelling, diffusion or count of equivalent paths. Where two fragments meet, a constant is per site, and is to be multiplied by both coverages. The adsorbate's atoms vibrate harmonically on a rigid slab, with imaginary modes and those under 50 cm⁻¹ raised to that, which understates the entropy of what is loosely bound.", "°C": [200, 300, 400], "forward": {"rev-vdW-DF2_zero_point_change_to_the_top_eV": 0.07, "rev-vdW-DF2_prefactor_over_the_top_at_300_°C_per_s": "1.3e+12", "log10_rate_constant_per_s": {"rev-vdW-DF2": [-2.7, -0.1, 1.7], "r²SCAN+rVV10": [-3.0, -0.4, 1.5], "optB88-vdW": [-2.7, -0.1, 1.7], "RPBE": [-3.0, -0.4, 1.5], "range": [0.3, 0.3, 0.2], "range_without_RPBE": [0.3, 0.3, 0.2]}}, "backward": {"rev-vdW-DF2_zero_point_change_to_the_top_eV": -0.16, "rev-vdW-DF2_prefactor_over_the_top_at_300_°C_per_s": "1.2e+12", "log10_rate_constant_per_s": {"rev-vdW-DF2": [1.4, 3.3, 4.6], "r²SCAN+rVV10": [-0.1, 2.1, 3.6], "optB88-vdW": [1.2, 3.1, 4.4], "RPBE": [0.7, 2.7, 4.1], "range": [1.5, 1.2, 1.0], "range_without_RPBE": [1.5, 1.2, 1.0]}}}, "in_rev-vdW-DF2": {"apart": {"Mo(N(CH3)2)3(NH)*": "Mo to 4 Mo; N to 1 Mo (×3)", "H*": "H to 4 Mo", "Mo(N(CH3)2)2(NH)*": "Mo to 4 Mo and 1 N; N to 1 Mo (×2); N to 2 Mo", "HN(CH3)2*": "N to 1 Mo"}, "along_the_path": {"before": {"eV_against_the_top_on_the_structures_mesh": -1.39, "parting_Mo1–N15_Å": 2.0, "forming_N15–H31_Å": 2.43, "bonded": "Mo to 4 Mo; N to 1 Mo (×3); H to 1 Mo"}, "top": {"eV_against_the_top_on_the_structures_mesh": 0.0, "parting_Mo1–N15_Å": 2.16, "forming_N15–H31_Å": 1.3, "bonded": "Mo to 4 Mo; N to 1 Mo (×3)"}, "after": {"eV_against_the_top_on_the_structures_mesh": -0.63, "parting_Mo1–N15_Å": 2.31, "forming_N15–H31_Å": 1.02, "bonded": "Mo to 4 Mo; N to 1 Mo (×3)"}}, "at_the_top": {"bonds_to_the_slab_Å": {"Mo1–Mo(s)": [2.83, 2.83, 2.92, 3.02], "N6–Mo(s)": [2.19], "N24–Mo(s)": [2.17], "N29–Mo(s)": [2.0]}, "own_bonds_Å": {"Mo1–N6": 2.27, "C2–N6": 1.47, "N6–C7": 1.47, "Mo1–N15": 2.16, "C11–N15": 1.46, "N15–C16": 1.47, "Mo1–N24": 2.21, "C20–N24": 1.47, "N24–C25": 1.47, "Mo1–N29": 1.9, "Mo1–H31": 2.01, "N15–H31": 1.3}, "bader_charge_e": -0.83, "bader_charges_e": {"Mo1": 1.27, "C2": 0.3, "N6": -1.09, "C7": 0.3, "C11": 0.32, "N15": -1.01, "C16": 0.32, "C20": 0.3, "N24": -1.08, "C25": 0.3, "N29": -1.14}, "work_function_eV": {"clean": 4.16, "with_it": 3.21}, "d_band_centre_of_the_bonded_atoms_when_clean_eV": -0.31, "largest_move_of_a_slab_atom_Å": 0.15, "wavenumbers_cm-1": "1245i 67 78 94 110 112 141 160 166 173 179 213 227 246 247 273 278 287 294 302 306 312 329 352 360 362 378 435 462 484 499 510 515 519 629 746 886 899 914 1001 1003 1008 1044 1052 1063 1091 1096 1099 1099 1109 1116 1182 1185 1196 1216 1358 1362 1370 1378 1384 1388 1398 1409 1413 1419 1422 1425 1428 1431 1433 1439 1448 1455 1458 2706 2820 2821 2847 2874 2875 2888 2893 2893 2915 2941 2944 2986 3004 3026 3050 3057 3069 3329", "structure_Å": "Mo1 0.00 0.00 1.86; C2 -1.12 3.06 2.48; H3 -1.06 3.26 3.57; H4 -2.08 2.56 2.26; H5 -1.13 4.06 1.99; N6 0.03 2.27 2.01; C7 1.21 2.86 2.66; H8 1.29 3.94 2.41; H9 2.13 2.36 2.32; H10 1.15 2.78 3.76; C11 -3.04 -0.73 3.28; H12 -2.98 -1.53 4.04; H13 -3.35 -1.17 2.31; H14 -3.82 -0.01 3.58; N15 -1.75 -0.05 3.13; C16 -1.46 0.69 4.36; H17 -1.42 -0.03 5.20; H18 -0.48 1.19 4.31; H19 -2.23 1.44 4.59; C20 1.38 -2.71 2.64; H21 1.48 -3.80 2.43; H22 1.33 -2.59 3.74; H23 2.26 -2.20 2.26; N24 0.14 -2.20 2.01; C25 -0.95 -2.98 2.61; H26 -0.98 -2.83 3.71; H27 -0.78 -4.06 2.43; H28 -1.92 -2.71 2.19; N29 1.90 0.06 1.77; H30 2.57 0.11 2.55; H31 -1.96 0.44 1.94; Mo(s) -1.89 0.08 -0.25; Mo(s) 2.20 0.06 -0.21; Mo(s) 0.11 2.10 -0.16; Mo(s) 0.09 -1.99 -0.15"}}, "notes": ["Whatever has over nine atoms other than H is in a wider cell than the rest. Each energy is taken against its own cell's clean slab."], "run_times": ["a search for a fragment's poses with the learned potential PET-MAD (192 atoms): 2,422 s on 16 vCPUs (Intel Xeon).", "a search for a step's saddles with the learned potential PET-MAD (193 atoms): 5,178 s on 16 vCPUs (Intel Xeon).", "rev-vdW-DF2 search for a saddle and its ends in our DFT code, with the learned potential PET-MAD choosing the steps (193 atoms): 3,590 s on 16 vCPUs (AMD EPYC).", "rev-vdW-DF2 relaxation of a slab in our DFT code (162 atoms): 446 s on 16 vCPUs (Intel Xeon).", "rev-vdW-DF2 single point on a slab in our DFT code, with a search for lower electronic states, 3 runs (162 to 193 atoms): 199 to 1,341 s each on 16 vCPUs (AMD EPYC, Intel Xeon).", "r²SCAN+rVV10 single point on a slab in our DFT code, with a search for lower electronic states, 2 runs (162 to 193 atoms): 457 to 519 s each on 16 vCPUs (AMD EPYC, Intel Xeon).", "optB88-vdW single point on a slab in our DFT code, with a search for lower electronic states, 2 runs (162 to 193 atoms): 121 to 213 s each on 16 vCPUs (AMD EPYC, Intel Xeon).", "RPBE single point on a slab in our DFT code, with a search for lower electronic states, 2 runs (162 to 193 atoms): 101 to 109 s each on 16 vCPUs (AMD EPYC, Intel Xeon).", "searches for saddles and their ends with a learned potential, and not DFT (193 atoms): 25 s on one shared H100.", "a run of our DFT code that needed more memory (193 atoms): 3,761 s on 16 vCPUs (Intel Xeon).", "rev-vdW-DF2 search for a saddle and its ends in our DFT code, with the learned potential PET-MAD choosing the steps (193 atoms): 4,670 s on 32 vCPUs (Intel Xeon).", "rev-vdW-DF2 force constants of an adsorbate by finite differences in our DFT code, 6 runs (193 atoms): 1,796 to 6,889 s each on 16 vCPUs (AMD EPYC, Intel Xeon)."]}